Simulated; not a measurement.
{"formula": "BiCrO3", "space_group": "Pnma", "property": "lattice thermal conductivity", "of": {"temperature_K": 600}, "method": {"name": "the phonons' Boltzmann equation with three-phonon, four-phonon and isotope scattering but none by spins, and wave-like tunnelling between branches, on forces from r²SCAN+U", "program": "The DFT code, phono3py 4.13 and FourPhonon 1.3, with our own scripts for the force constants", "known_error": "In our tests near 300 K, some in PBEsol, crystals that were too anharmonic for this method or had imaginary modes came out at 0.3 to 4 times the measured value."}, "notes": ["The forces are those of the antiferromagnetic state that was calculated, at 0 K. Heat that the spins carry is left out, and so is their scattering of phonons. That scattering would lower the lattice's part, above all where the spins are disordered. In our test at 300 K, MnF₂, MnO and MnTe, and NiO and Fe₂O₃ with a U, came out at 0.7 to 1.4 times their measured conductivities, but Cr₂O₃ at 3.4 times.", "An element's sites are numbered in the order in which the structure lists them.", "Wavevectors q are in the reciprocal axes of the conventional cell.", "The vibrations are calculated without spin–orbit coupling, which can shift them with such heavy atoms.", "The remaining notes are on the crystal's structure and ground state.", "The measured crystal that matches it was made under high pressure, and may be only metastable at normal pressure.", "In our tests on oxides, the gap in r²SCAN with a U missed measured ones by 0.5 eV on average, and was about as often too wide as too narrow.", "With spin–orbit coupling a gap in r²SCAN+U is usually too narrow, so it needn't be nearer the real one than the gap without.", "r²SCAN+U can choose the wrong magnetic order, or give one to a crystal that really has none."], "caution": "Some of these results are doubtful; see the notes after them.", "structure": {"cell": {"a": 5.574, "b": 7.741, "c": 5.404}, "sites": [["Bi", "4c", 0.0479, 0.25, 0.4921], ["Cr", "4a", 0, 0, 0], ["O", "4c", 0.4764, 0.25, 0.5879], ["O", "8d", 0.2033, 0.5425, 0.6999]], "relaxed_in": "r²SCAN+U (U = 1 eV on Cr)", "starting_structure": "a measured one from the Crystallography Open Database"}, "values": {"conductivity_W_per_m_K": null}, "ground_state": {"method": "r²SCAN+U", "program": "dft", "energy_above_hull_meV_per_atom": 20, "magnetic_order": "antiferromagnetic"}, "notes_on_the_results": {"notes": ["The conductivity isn't settled, since at 600 K the calculated widths of its phonons are on average 14.9% of their frequencies, and we trust this perturbation theory only up to 8%. Without four-phonon scattering, whose calculated rates are unsure once they are so high, the mean width would be 6.2%. The fitted force constants give no imaginary phonon.", "The solution itself came to 1.23 W/(m K), as a mean over directions. That and the figures below may be far off, and count as no values. In our tests, crystals that were too anharmonic mostly came out at 0.4 to 0.9 times their measured conductivities, but CuI at 4 times. The force constants were fitted to the forces in 70 randomly displaced supercells, with Born charges found by perturbation theory with PBEsol+U, on the crystal as relaxed in that, with a U of 2.8 eV on Cr.", "By direction, the solution came to 1.22 W/(m K) along a, 1.24 along b and 1.22 along c.", "The heat capacity is 3.35 MJ/(m³ K). In displacements as large as classical thermal motion's, the cubic forces are 20% of the harmonic ones. The strongest bonds set that figure, which says little of a loosely held atom. Over all the modes, most of which carry little heat, the phonons' widths are on average 14.9% of their frequencies, and would be 6.2% without four-phonon scattering. Four-phonon collisions make 46% of the scattering of those that carry the heat.", "Half of the heat is carried by phonons below 141 cm⁻¹, and nine tenths below 475, in a spectrum that reaches 667. Half is carried by free paths of over 0.49 nm, in modes that hold 7.4% of the heat capacity. Half is carried by phonons that are faster than 2.0 km/s, and half by those that live longer than 0.30 ps. These medians follow whichever modes still carry the heat, so more scattering can raise them.", "By frequency, in steps of 100 cm⁻¹ from zero, the shares of the heat are 44, 15, 17, 13, 4 and 5%, with 3% above 600. By branch, counted from the lowest at each wavevector, the first 6 carry 11, 12, 9, 1, 2 and 1%, and the other 54 together 63%.", "These are the 8 modes with the largest shares of the heat on this mesh of 315 wavevectors, each with its number of equivalent wavevectors, its frequency, speed and lifetime, and their joint share: branch 2 at q = (0, 1/5, 1/9), ×4, 35 cm⁻¹, 2.8 km/s, 5.5 ps, 3.4%; branch 1 at q = (0, 1/5, 0), ×2, 27 cm⁻¹, 3.0 km/s, 7.4 ps, 3.3%; branch 1 at q = (0, 1/5, 1/9), ×4, 33 cm⁻¹, 2.5 km/s, 4.6 ps, 2.2%; branch 3 at q = (1/7, 0, 0), ×2, 45 cm⁻¹, 4.6 km/s, 2.0 ps, 2.1%; branch 2 at q = (0, 1/5, 0), ×2, 27 cm⁻¹, 3.0 km/s, 4.6 ps, 2.0%; branch 2 at q = (1/7, 0, 0), ×2, 27 cm⁻¹, 3.0 km/s, 4.2 ps, 1.9%; branch 3 at q = (0, 0, 1/9), ×2, 39 cm⁻¹, 5.5 km/s, 1.7 ps, 1.8%; branch 3 at q = (0, 1/5, 0), ×2, 50 cm⁻¹, 5.2 km/s, 1.3 ps, 1.8%. The modes nearest Γ also stand for the longer waves that the mesh misses, so their shares, and those of the lowest frequencies, depend on the mesh. The four-phonon rates are sampled at random, so the lifetime and share of a mode that is scattered mostly that way can be far off.", "It would be 61% higher without four-phonon scattering, the same with one isotope of each element, and the same by relaxation times, which treat every collision as resisting the flow. Tunnelling between modes gives 62% of it, or 0.77 W/(m K), which is left out of the shares of the heat above. Our own correction for the longest sound waves, which phono3py's mesh samples poorly, gives 4% of the conductivity. In grains of 100 nm, whose walls scatter every phonon, it is 1.21 W/(m K), or 98% as much. Of the heat in those grains, tunnelling aside, half is carried below 158 cm⁻¹ and nine tenths below 479, and the lowest three branches carry 29%. Tunnelling isn't calculated again for the mean values without four-phonon scattering, with one isotope of each element and in grains, but is held at 0.77 W/(m K).", "By the fitted force constants, the lowest optical mode at Γ is 56 cm⁻¹, moving the atoms mostly along b, with 90% of its kinetic energy on Bi; and the lowest mode of the waves that double the cell, at q = (0, 1/2, 1/2), is 33 cm⁻¹, with 82% of its kinetic energy on Bi and 17% on O (16% on O2). Under 40 cm⁻¹ the fit can be off by tens of cm⁻¹, and can hide a weak instability.", "At 600 K its phonons are strongly damped. Heat then also shifts their frequencies, which is left out, and can change the value by a third or more.", "Its harmonic spectrum, by frozen waves, leaves it unsettled whether any mode is imaginary. The lowest came out at 9i cm⁻¹ at q = (0, 1/2, 1/2)."]}, "run_times": {"this_property": ["Drawing of randomly displaced supercells: 1 s on 4 vCPUs (AMD EPYC).", "r²SCAN+U single point, 74 runs (spin-polarised): from 15 s (80 atoms, 4 k-points) to 78 s (100 atoms, 2×2×2 k-mesh) on 16 vCPUs (AMD EPYC), summing to 42 min.", "PBEsol+U single point (20 atoms, 36 k-points, spin-polarised): 9 s on 4 vCPUs (AMD EPYC).", "PBEsol+U single point (20 atoms, 180 k-points, spin-polarised): 13 s on 16 vCPUs (AMD EPYC).", "PBEsol+U relaxation (20 atoms, 36 k-points, spin-polarised, 6 steps): 9 s on 16 vCPUs (AMD EPYC).", "PBEsol+U single point with band energies, 2 runs (20 atoms, 180 k-points, spin-polarised): 16 s (bands at 25 k-points) and 27 s (bands at 101 k-points) on 16 vCPUs (AMD EPYC).", "PBEsol+U DFPT permittivity and Born charges with their ground state (20 atoms, 72 k-points, 384-point k-mesh for the field's response in a reduced basis, spin-polarised): 5.3 min on 16 vCPUs (AMD EPYC).", "phono3py and FourPhonon, phonon Boltzmann transport with three-phonon scattering and randomly sampled four-phonon processes, after a fit of force constants to given forces (20 atoms, 315 three-phonon q-points): 5.3 min on 16 vCPUs (AMD EPYC).", "Together these used 14 vCPU-hours."]}}